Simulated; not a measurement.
{"material": "amorphous SiO₂/largely crystalline HfO₂ with an oxide layer of 50% Dy and 50% Gd, at 3.6×10¹⁴ cations/cm²", "family": "thinner and thicker dipole layers between amorphous silica and largely crystalline hafnia", "design": {"dopant": "Dy", "codopant": "Gd", "share": 50, "cations": 4}, "added_cations_1e14_per_cm2": {"Dy": 1.81, "Gd": 1.81}, "method": "Learned potentials made this structure. NEP89 quenched the two films, and PET-MAD relaxed them, and then, with every mass set to 25 u, melted the middle of the stack at 5000 K, held it at 3200 K for 4.5 ps, cooled it to 1400 K in 9 ps and then to 100 K, and relaxed it. r²SCAN in VASP at 420 eV (PAW, Γ point, dipole correction) then relaxed it for up to 12 steps, towards 0.12 eV/Å. Atoms tagged 0 stayed where the potentials put them, and those tagged 2 moved as one body. A threshold shift is the vacuum step of a blank, which is the same stack with a layer of HfO₂, less this stack's. The learned potential is poor for open 4f shells, so it melted Y in place of Dy, and only the DFT relaxation tells the two apart. There Dy is trivalent, with its 4f electrons held in the core, so their levels are left out of the gap. The learned potential is poor for open 4f shells, so it melted Y in place of Gd, and only the DFT relaxation tells the two apart. There Gd is trivalent, with its 4f electrons held in the core, so their levels are left out of the gap. Our DFT code has no PAW file of Eu, Gd or Yb with 4f in the core, so VASP calculated these cells. The undoped ones are our DFT code's. The blank's layer has as many cations as this one. What HSE06 adds to the blank is taken from a blank with eight. No cell was tested for whether bonds still join the silica to the hafnia.", "check_against_measurements": "At this dose the method failed its check. With La, Al and Y, mean shifts from the blank were 0.165 V off, where predicting no shift gives 0.166, though the three came out in the measured order. From the stack with no layer, which wasn't the check's zero, they were 0.05 V off. The measured values were interpolated or scaled from other doses, and the other elements and quantities are unchecked at this one. Measured with Dy alone, in other stacks: about −0.25 V from a 1 nm cap, of which an unknown share reached the interface (Van Elshocht et al., Journal of Vacuum Science and Technology B 27, 209, 2009). Measured with Gd alone, in other stacks: about −0.35 V from a cap of unknown dose, though +0.11 V without the gate's silicon overlayer (Caraveo-Frescas et al., Applied Physics Letters, 2012).", "limits": "There is no silicon channel, gate metal or fixed charge, and the layer was put at the interface by hand. The potentials have no explicit long-range electrostatics. PET-MAD's energies favour large dipoles more than r²SCAN's do, so it probably exaggerates differences between layers. The slab's free faces can set its gap. The melt's height is fixed by an assumed volume for each oxide, which the added thickness mostly repeats.", "note": "This is one small glass. Its step scatters from glass to glass by 0.6 to 1.2 V, depending on the layer, so only the mean of many is a prediction. A state's shares are of its weight inside VASP's PAW spheres, and another division would give other shares.", "caution": "Some of these results are doubtful; see the notes after them.", "zero_of_the_shifts": "The blank only adds HfO₂ to HfO₂, which should shift nothing, yet its vacuum step lies 0.21 ± 0.05 V from that of the stack with no layer, for an unknown cause. So the zero of these shifts is unsure by about that much, and those from the blank were mostly more negative than the measured ones.", "threshold_shift_of_all_cells_V": {"mean": -0.305, "standard_error": 0.072, "cells": 127, "mean_from_the_stack_with_no_layer": -0.09}, "r2SCAN": {"vacuum_step_hafnia_less_silica_eV": -1.648, "slab_gap_eV": 4.17, "highest_filled_state_shares": {"Si": 0.01, "O": 0.95, "Hf": 0.01, "Dy": 0.0, "Gd": 0.03}, "lowest_empty_state_shares": {"Si": 0.0, "O": 0.14, "Hf": 0.86, "Dy": 0.0, "Gd": 0.0}, "threshold_shift_V": 0.496, "largest_force_left_eV_per_angstrom": 0.094, "dopants": {"Dy": {"effective_coordination_number": 5.59, "oxygen_bond_angstrom": 2.304, "share_of_its_oxygens_on_Si": 0.38, "share_of_its_oxygens_on_Hf": 0.77}, "Gd": {"effective_coordination_number": 4.87, "oxygen_bond_angstrom": 2.234, "share_of_its_oxygens_on_Si": 0.8, "share_of_its_oxygens_on_Hf": 0.4}}, "Si_O_Si_bridges": 42, "oxygens_on_one_Si": 12, "O_O_bonds": 0}, "structure_from_the_learned_potentials": {"cell_angstrom": [10.5, 10.5, 28.0], "elements": "Si O O O O Si O Si O O O O O O O O Si O O O O Si Si O Si Si Si Si O O O O O O O O O Si O O O Si Si O O O Si O Si Si Si Si O O Si O O O O O O O Si Si O O Si Si O Si O O Hf O O O Hf O O Hf O Hf Hf Hf O O O Hf Hf Hf O O O O O O O O O O O Hf O Hf Hf O O O Hf Hf O Hf O Hf O O O O O Hf Hf O O O O O Hf O O O O Hf Hf O Hf O O O O O O O Hf Hf O O O Dy Gd Gd O O Dy O", "tags": "1111100110011010000000000111011101111111110010011001101101101011000000012121111111212112121212121221222211211111112122222122211122122111222212221111111111", "positions_angstrom": [[1.744, 10.374, 11.711], [6.725, 9.124, 15.626], [9.958, 7.252, 14.327], [0.039, 5.906, 12.295], [4.383, 0.52, 10.368], [8.188, 0.898, 6.844], [1.486, 5.811, 5.196], [5.018, 1.91, 11.005], [2.365, 4.972, 12.19], [5.612, 6.841, 7.192], [10.018, 4.666, 8.455], [8.292, 3.292, 10.031], [0.268, 3.533, 11.108], [2.063, 1.444, 7.815], [8.862, 9.052, 10.29], [3.98, 1.221, 5.867], [5.26, 0.381, 6.438], [0.76, 6.857, 7.511], [5.217, 0.581, 8.038], [10.128, 4.132, 5.948], [8.543, 2.496, 7.171], [6.962, 6.324, 7.99], [1.515, 7.2, 6.105], [6.756, 0.891, 6.032], [4.861, 9.972, 9.146], [1.003, 4.954, 11.323], [9.616, 2.49, 10.533], [3.542, 8.79, 13.532], [9.312, 0.175, 5.87], [3.884, 2.713, 11.901], [6.701, 4.618, 11.697], [2.322, 2.813, 14.525], [3.102, 7.544, 6.318], [0.283, 9.942, 12.327], [5.674, 2.919, 9.922], [2.771, 9.219, 12.151], [6.244, 9.36, 9.746], [3.137, 2.192, 13.272], [1.626, 10.5, 10.093], [10.33, 1.682, 9.29], [6.594, 5.36, 9.247], [6.129, 2.023, 13.679], [1.259, 4.335, 5.909], [4.125, 8.691, 8.453], [1.338, 5.689, 9.897], [7.865, 5.227, 7.125], [2.407, 1.551, 6.185], [1.573, 5.655, 14.588], [10.495, 5.746, 14.04], [0.943, 5.465, 8.332], [9.067, 4.085, 7.204], [7.753, 9.162, 9.166], [5.764, 2.643, 18.503], [0.387, 9.993, 7.734], [9.553, 0.44, 12.97], [2.088, 1.171, 12.592], [1.448, 0.438, 5.489], [9.217, 1.413, 11.682], [9.633, 4.5, 14.477], [7.754, 7.709, 8.423], [4.513, 1.628, 14.076], [8.077, 10.421, 8.19], [6.835, 4.065, 10.233], [2.914, 5.631, 13.601], [0.643, 8.482, 5.552], [5.111, 9.277, 6.113], [0.287, 9.986, 6.111], [4.492, 8.036, 6.996], [2.027, 2.975, 5.451], [0.948, 0.635, 8.736], [1.867, 4.512, 7.412], [8.659, 0.853, 17.066], [8.45, 9.654, 21.266], [8.673, 6.241, 19.103], [4.569, 9.647, 22.752], [3.22, 2.622, 19.129], [9.986, 0.866, 18.574], [5.728, 5.784, 18.232], [7.593, 7.205, 12.924], [2.065, 6.06, 17.436], [3.067, 9.567, 14.928], [4.636, 7.714, 18.671], [0.615, 0.892, 22.363], [8.071, 8.01, 14.638], [7.335, 0.905, 20.983], [8.458, 4.527, 17.156], [7.09, 6.388, 15.435], [5.867, 0.9, 22.377], [7.443, 6.301, 17.39], [3.207, 6.138, 21.272], [3.42, 4.381, 17.024], [1.76, 9.64, 22.79], [6.499, 8.12, 18.254], [4.569, 6.141, 22.754], [3.34, 6.078, 19.148], [1.762, 6.137, 22.791], [0.688, 9.654, 18.688], [7.015, 6.153, 22.804], [1.764, 2.638, 22.79], [0.684, 6.15, 18.915], [4.619, 4.397, 20.789], [0.618, 7.89, 22.368], [4.616, 0.895, 20.791], [0.616, 4.39, 22.366], [2.222, 2.755, 16.515], [9.761, 1.382, 14.226], [4.572, 2.649, 22.746], [6.2, 1.608, 12.12], [7.512, 9.71, 17.413], [10.14, 7.928, 18.576], [5.706, 0.056, 17.355], [4.528, 1.084, 18.623], [0.872, 4.229, 17.233], [9.854, 4.509, 18.601], [9.862, 0.904, 20.779], [0.902, 1.424, 17.254], [9.867, 7.899, 20.784], [4.62, 7.89, 20.794], [9.82, 9.654, 22.737], [5.866, 4.4, 22.379], [8.453, 6.153, 21.272], [6.805, 3.393, 14.181], [7.338, 7.902, 20.986], [7.015, 2.651, 22.799], [7.012, 9.651, 22.796], [8.679, 9.657, 19.13], [4.597, 4.203, 18.668], [3.645, 9.608, 19.012], [2.089, 0.89, 20.975], [9.821, 6.148, 22.745], [9.21, 2.672, 19.145], [8.451, 2.654, 21.268], [3.205, 9.641, 21.273], [8.748, 8.001, 16.951], [5.134, 10.382, 15.286], [0.943, 7.701, 16.981], [9.864, 4.402, 20.783], [2.093, 7.888, 20.982], [7.337, 4.407, 20.988], [2.089, 4.389, 20.977], [3.518, 1.116, 16.786], [9.823, 2.65, 22.739], [5.868, 7.897, 22.381], [3.205, 2.642, 21.268], [5.083, 9.249, 13.594], [6.764, 1.017, 14.765], [8.622, 9.635, 13.348], [2.193, 9.554, 17.06], [6.258, 5.45, 13.535], [9.407, 7.987, 11.952], [3.5, 7.635, 17.07], [3.366, 7.19, 13.49], [8.638, 2.752, 15.411], [4.221, 4.859, 14.028]]}, "structure_after_r2SCAN": {"cell_angstrom": [10.5, 10.5, 28.0], "elements": "Si O O O O Si O Si O O O O O O O O Si O O O O Si Si O Si Si Si Si O O O O O O O O O Si O O O Si Si O O O Si O Si Si Si Si O O Si O O O O O O O Si Si O O Si Si O Si O O Hf O O O Hf O O Hf O Hf Hf Hf O O O Hf Hf Hf O O O O O O O O O O O Hf O Hf Hf O O O Hf Hf O Hf O Hf O O O O O Hf Hf O O O O O Hf O O O O Hf Hf O Hf O O O O O O O Hf Hf O O O Dy Gd Gd O O Dy O", "tags": "1111100110011010000000000111011101111111110010011001101101101011000000012121111111212112121212121221222211211111112122222122211122122111222212221111111111", "positions_angstrom": [[1.754, 10.24, 11.654], [6.659, 9.022, 15.421], [9.923, 7.162, 14.248], [0.031, 5.815, 12.259], [4.336, 0.484, 10.351], [8.188, 0.898, 6.844], [1.486, 5.811, 5.196], [4.97, 1.894, 10.931], [2.326, 4.847, 12.162], [5.612, 6.841, 7.192], [10.018, 4.666, 8.455], [8.254, 3.236, 9.974], [0.222, 3.465, 11.074], [2.063, 1.444, 7.815], [8.882, 9.095, 10.256], [3.98, 1.221, 5.867], [5.26, 0.381, 6.438], [0.76, 6.857, 7.511], [5.217, 0.581, 8.038], [10.128, 4.132, 5.948], [8.543, 2.496, 7.171], [6.962, 6.324, 7.99], [1.515, 7.2, 6.105], [6.756, 0.891, 6.032], [4.861, 9.972, 9.146], [0.977, 4.868, 11.285], [9.566, 2.431, 10.5], [3.548, 8.622, 13.382], [9.312, 0.175, 5.87], [3.823, 2.685, 11.812], [6.627, 4.495, 11.635], [2.213, 2.698, 14.414], [3.102, 7.544, 6.318], [0.275, 9.884, 12.26], [5.619, 2.876, 9.815], [2.672, 8.966, 12.037], [6.246, 9.364, 9.743], [3.12, 2.135, 13.196], [1.632, 10.459, 10.054], [10.309, 1.656, 9.265], [6.589, 5.334, 9.227], [6.103, 1.992, 13.597], [1.259, 4.335, 5.909], [4.125, 8.691, 8.453], [1.331, 5.658, 9.898], [7.865, 5.227, 7.125], [2.407, 1.551, 6.185], [1.573, 5.632, 14.55], [10.478, 5.666, 13.98], [0.943, 5.465, 8.332], [9.067, 4.085, 7.204], [7.751, 9.169, 9.157], [5.64, 2.454, 18.256], [0.387, 9.993, 7.734], [9.54, 0.351, 12.905], [2.207, 0.973, 12.555], [1.448, 0.438, 5.489], [9.169, 1.35, 11.645], [9.658, 4.397, 14.415], [7.754, 7.709, 8.423], [4.495, 1.609, 14.006], [8.077, 10.421, 8.19], [6.791, 3.997, 10.158], [2.91, 5.484, 13.557], [0.643, 8.482, 5.552], [5.111, 9.277, 6.113], [0.287, 9.986, 6.111], [4.492, 8.036, 6.996], [2.027, 2.975, 5.451], [0.948, 0.635, 8.736], [1.867, 4.512, 7.412], [8.597, 0.626, 16.875], [8.368, 9.434, 21.025], [8.587, 6.041, 18.897], [4.487, 9.427, 22.511], [3.116, 2.414, 18.886], [9.912, 0.639, 18.366], [5.63, 5.578, 18.016], [7.583, 7.121, 12.794], [1.96, 5.848, 17.19], [3.046, 9.343, 14.784], [4.533, 7.484, 18.44], [0.533, 0.673, 22.122], [8.04, 7.9, 14.516], [7.253, 0.685, 20.742], [8.358, 4.352, 16.972], [7.027, 6.293, 15.286], [5.784, 0.68, 22.135], [7.35, 6.125, 17.219], [3.125, 5.918, 21.031], [3.304, 4.181, 16.826], [1.678, 9.42, 22.549], [6.385, 7.916, 18.013], [4.487, 5.922, 22.512], [3.24, 5.862, 18.921], [1.679, 5.918, 22.549], [0.591, 9.422, 18.502], [6.932, 5.934, 22.563], [1.682, 2.419, 22.548], [0.587, 5.93, 18.669], [4.537, 4.178, 20.547], [0.535, 7.671, 22.126], [4.533, 0.675, 20.55], [0.534, 4.171, 22.125], [2.138, 2.533, 16.387], [9.795, 1.277, 14.165], [4.49, 2.43, 22.504], [6.158, 1.602, 12.032], [7.427, 9.521, 17.23], [10.057, 7.715, 18.364], [5.653, -0.108, 17.185], [4.436, 0.885, 18.399], [0.761, 3.969, 17.049], [9.762, 4.297, 18.391], [9.78, 0.685, 20.538], [0.864, 1.152, 17.094], [9.784, 7.679, 20.542], [4.537, 7.67, 20.553], [9.737, 9.434, 22.496], [5.784, 4.18, 22.137], [8.37, 5.934, 21.03], [6.792, 3.351, 14.111], [7.255, 7.682, 20.745], [6.933, 2.432, 22.557], [6.93, 9.432, 22.554], [8.589, 9.444, 18.926], [4.492, 4.013, 18.44], [3.556, 9.389, 18.779], [2.006, 0.67, 20.734], [9.738, 5.929, 22.504], [9.135, 2.453, 18.911], [8.368, 2.435, 21.026], [3.123, 9.421, 21.032], [8.659, 7.822, 16.771], [5.086, 10.299, 15.119], [0.847, 7.503, 16.785], [9.782, 4.182, 20.541], [2.011, 7.669, 20.741], [7.255, 4.187, 20.746], [2.007, 4.17, 20.736], [3.468, 0.908, 16.565], [9.741, 2.43, 22.498], [5.786, 7.678, 22.14], [3.123, 2.422, 21.027], [5.036, 9.238, 13.383], [6.731, 0.939, 14.638], [8.633, 9.533, 13.292], [2.105, 9.345, 16.867], [6.12, 5.414, 13.423], [9.426, 7.895, 11.847], [3.397, 7.392, 16.855], [3.548, 6.989, 13.375], [8.603, 2.651, 15.292], [4.138, 4.601, 14.0]]}, "notes_on_the_results": {"known_limit": "Where our DFT code holds a lanthanide's 4f shell in the core, it uses pslibrary's PAW files with an added f projector. That projector was set by agreement with VASP, so a repeat in VASP isn't wholly independent. "}, "run_times": ["melt and quench of 2 cells with the learned potential PET-MAD, 64 runs (154 atoms): 1,922 to 4,210 s each on 4 vCPUs (AMD EPYC, Intel Xeon).", "r²SCAN relaxation in VASP, 128 runs (154 atoms): 624 to 10,352 s each on 16 vCPUs (AMD EPYC, Intel Xeon).", "HSE06 single point in VASP, 4 runs (154 atoms): 999 to 1,909 s each on 16 vCPUs (AMD EPYC, Intel Xeon)."]}